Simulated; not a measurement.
{"series": "Reduction of M(VI) with 2 × fluoride, at a net charge of −1, to M(V), with a proton for each electron", "what_changes": "the element M", "about": "These values are gathered from the members' own records, and the series may have further members that aren't given here. A pair of members is compared in the methods that have both. The methods disagree on it if two put it in opposite orders, each by more than any stated margin, and it's otherwise too close to tell if one is within that margin. Signs are counted likewise. A percentage is null where the mean size is within the margin. Agreement between methods doesn't show that they're right.", "quantities": [{"quantity": "standard potential against the hydrogen electrode, in V, with 12 outer waters", "methods_and_checks": ["Single points in def2-TZVPD and SMD water, with any CCSD(T) in a local approximation (DLPNO) and near its basis limit, on B3LYP-D4's structures and vibrations of the lowest forms that a learned potential proposed, at 25 °C. Any CCSD(T) has ωB97M-V's outer waters. All methods share their arrangements, which scatter by about 6 kJ/mol a solute, so small differences between members may be chance. Against 76 potentials that were measured, or follow from measured constants, ωB97M-V's values with 12 outer waters were 0.20 V off on average (34% of their mean size), with a mean error of +0.12. The other methods' average misses were: PBE0-D3(BJ) 0.19, r²SCAN-D4 0.31, CCSD(T) 0.08 (on 12). Between like-charged cases that differ only in the ion or the ligand, the 104 changes were off by 35% of their measured mean size, and 96% of the 83 of 0.2 V or more had the right sign. Within one oxidation state, the 46 changes were off by 14% of their measured mean size, and 100% of the 35 of 0.2 V or more had the right sign. The check of ωB97M-V, whose marks were 0.3 V, 50% and 85%, was passed."], "members": [{"member": "Mo", "note": "[MoO₂F₂(OH)(H₂O)]⁻ + H⁺ + e⁻ ⇌ [MoOF₂(OH)₂]⁻ + H₂O.", "ωB97M-V": 0.37, "PBE0-D3(BJ)": 0.38, "r²SCAN-D4": -0.07}, {"member": "W", "note": "[WO₂F₂(OH)(H₂O)]⁻ + H⁺ + e⁻ ⇌ [WOF₂(OH)₂]⁻ + H₂O.", "ωB97M-V": -0.57, "PBE0-D3(BJ)": -0.55, "r²SCAN-D4": -0.92}], "agreement": {"margin": 0.05, "all methods": {"on_each_member's_sign": {"agree": 1, "disagree": 1}, "on_each_pair's_order": {"agree": 1, "disagree": 0}}, "PBE0-D3(BJ) against ωB97M-V": {"on_each_member's_sign": {"agree": 2, "disagree": 0}, "on_each_pair's_order": {"agree": 1, "disagree": 0}, "mean_difference": 0.015, "mean_absolute_difference_as_percent_of_the_mean_size": 3.2, "mean_absolute_difference_in_changes_between_members_as_percent_of_their_mean_size": 1.1}, "r²SCAN-D4 against ωB97M-V": {"on_each_member's_sign": {"agree": 1, "disagree": 1}, "on_each_pair's_order": {"agree": 1, "disagree": 0}, "mean_difference": -0.395, "mean_absolute_difference_as_percent_of_the_mean_size": 84.0, "mean_absolute_difference_in_changes_between_members_as_percent_of_their_mean_size": 9.6}}}, {"quantity": "standard potential against the hydrogen electrode, in V, with no outer waters", "methods_and_checks": ["Single points in def2-TZVPD and SMD water, with any CCSD(T) in a local approximation (DLPNO) and near its basis limit, on B3LYP-D4's structures and vibrations of the lowest forms that a learned potential proposed, at 25 °C. Each species' form was chosen by ωB97M-V, allowing for outer waters, and so needn't be its lowest without them, or in another method. Against 76 potentials that were measured, or follow from measured constants, ωB97M-V's values with no outer waters were 0.47 V off on average (83% of their mean size), with a mean error of +0.43. The other methods' average misses were: PBE0-D3(BJ) 0.36, r²SCAN-D4 0.27, LC-ωPBE-D3(BJ) 0.44, CCSD(T) 0.29 (on 12). Between like-charged cases that differ only in the ion or the ligand, the 104 changes were off by 29% of their measured mean size, and 99% of the 83 of 0.2 V or more had the right sign. Within one oxidation state, the 46 changes were off by 18% of their measured mean size, and 100% of the 35 of 0.2 V or more had the right sign. The check of ωB97M-V, whose marks were 0.3 V, 50% and 85%, was missed."], "members": [{"member": "Mo", "note": "[MoO₂F₂(OH)]⁻ + H⁺ + e⁻ ⇌ [MoOF₂(OH)₂]⁻.", "ωB97M-V": 0.35, "PBE0-D3(BJ)": 0.21, "r²SCAN-D4": -0.15, "LC-ωPBE-D3(BJ)": 0.42}, {"member": "W", "note": "[WO₂F₂(OH)(H₂O)]⁻ + H⁺ + e⁻ ⇌ [WOF₂(OH)₂]⁻ + H₂O.", "ωB97M-V": -0.44, "PBE0-D3(BJ)": -0.49, "r²SCAN-D4": -0.84, "LC-ωPBE-D3(BJ)": -0.34}], "agreement": {"margin": 0.05, "all methods": {"on_each_member's_sign": {"agree": 1, "disagree": 1}, "on_each_pair's_order": {"agree": 1, "disagree": 0}}, "PBE0-D3(BJ) against ωB97M-V": {"on_each_member's_sign": {"agree": 2, "disagree": 0}, "on_each_pair's_order": {"agree": 1, "disagree": 0}, "mean_difference": -0.095, "mean_absolute_difference_as_percent_of_the_mean_size": 24.1, "mean_absolute_difference_in_changes_between_members_as_percent_of_their_mean_size": 11.4}, "r²SCAN-D4 against ωB97M-V": {"on_each_member's_sign": {"agree": 1, "disagree": 1}, "on_each_pair's_order": {"agree": 1, "disagree": 0}, "mean_difference": -0.45, "mean_absolute_difference_as_percent_of_the_mean_size": 113.9, "mean_absolute_difference_in_changes_between_members_as_percent_of_their_mean_size": 12.7}, "LC-ωPBE-D3(BJ) against ωB97M-V": {"on_each_member's_sign": {"agree": 2, "disagree": 0}, "on_each_pair's_order": {"agree": 1, "disagree": 0}, "mean_difference": 0.085, "mean_absolute_difference_as_percent_of_the_mean_size": 21.5, "mean_absolute_difference_in_changes_between_members_as_percent_of_their_mean_size": 3.8}}}]}